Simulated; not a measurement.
{"formula": "CaCu3Ge4O12", "space_group": "Im-3", "property": "Bader charges", "method": {"name": "r²SCAN, with Bader's analysis of the density", "program": "our DFT code", "known_error": "In our tests on over 100 crystals, our DFT code's and VASP's mean charges of an element differed by 0.01 e in the median, and by about 0.3 e at most, in perchlorates, where our DFT code's match a calculation with all the electrons."}, "notes": ["A Bader charge is not an oxidation state: in a salt it's usually smaller, and in an alloy it also counts how the atoms share the space.", "Our own script averages the atoms' charges, and gives any maximum of the density on a bond between two like atoms of a non-metal or metalloid to those atoms.", "The remaining notes are on the crystal's structure and ground state.", "The measured crystal that matches it was made under high pressure, and may be only metastable at normal pressure.", "r²SCAN can choose the wrong magnetic order, or give one to a crystal that really has none."], "caution": "The crystal's structure or ground state is in some doubt; see the notes after the results.", "structure": {"cell": {"a": 7.218}, "sites": [["Ca", "2a", 0, 0, 0], ["Cu", "6b", 0, 0.5, 0.5], ["Ge", "8c", 0.25, 0.25, 0.25], ["O", "24g", 0, 0.1844, 0.3007]], "relaxed_in": "r²SCAN", "starting_structure": "a measured one from the Crystallography Open Database"}, "values": {"mean_charges_e": {"Ca": 1.6, "Cu": 1.22, "Ge": 2.56, "O": -1.29}, "mean_basin_volumes_Å3": {"Ca": 10.4, "Cu": 9.1, "Ge": 6.0, "O": 10.5}}, "ground_state": {"method": "r²SCAN", "program": "our DFT code", "energy_above_hull_meV_per_atom": 45, "magnetic_order": "ferromagnetic"}, "notes_on_the_results": {"notes": ["The remaining notes are on the crystal's structure and ground state.", "Without a U, the gap in r²SCAN of a compound with moments on an open d shell can be several times too narrow."]}, "run_times": {"this_property": ["Our DFT code, r²SCAN single point with Bader charges (20 atoms, 256 k-points, spin-polarised): 45 s on 4 vCPUs (AMD EPYC)."]}}